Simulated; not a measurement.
{"formula": "CaAlSn2", "space_group": "I4/mmm", "property": "electric field gradients and quadrupole couplings", "method": {"name": "r²SCAN", "program": "dft", "known_error": "In our tests on 74 crystals, 83 quadrupole couplings of various elements lay typically 10% from the measured ones, and within 25% four times in five, though small ones can be far off."}, "notes": ["The gradients are for atoms at rest. Vzz is the tensor's principal value of largest size. A coupling is the size of eQVzz/h, for the isotope's tabulated quadrupole moment Q (Stone, IAEA, INDC(NDS)-0833, 2021). A site's number counts its element's sites in the structure's order.", "Spin–orbit coupling is left out, which can move the gradients at and beside Sn. In our tests it moved some heavy elements' by next to nothing, and Bi's in Bi₂Se₃ by over half."], "caution": "Some of these results are doubtful; see the notes after them.", "structure": {"cell": {"a": 4.297, "c": 22.77}, "sites": [["Ca", "4e", 0, 0, 0.1168], ["Al", "4d", 0, 0.5, 0.25], ["Sn", "4c", 0, 0.5, 0], ["Sn", "4e", 0, 0, 0.3298]], "relaxed_in": "r²SCAN", "starting_structure": "a calculated one from the Alexandria database"}, "values": {"sites": {"Ca": {"Vzz_1e21_V_per_m2": 0.37, "asymmetry": 0.0, "isotope": "43Ca", "quadrupole_coupling_size_MHz": 0.369, "highest_NQR_line_MHz": 0.079}, "Al": {"Vzz_1e21_V_per_m2": -0.43, "asymmetry": 0.0, "Vzz_axis": "along c", "isotope": "27Al", "quadrupole_coupling_size_MHz": 1.52, "highest_NQR_line_MHz": 0.457}, "Sn1": {"Vzz_1e21_V_per_m2": -15.9, "asymmetry": 0.54}, "Sn2": {"Vzz_1e21_V_per_m2": 4.48, "asymmetry": 0.0}}}, "ground_state": {"method": "r²SCAN", "program": "dft", "energy_above_hull_meV_per_atom": 103, "magnetic_order": "none"}, "notes_on_the_results": {"notes": ["By Löwdin's projections, Al's p orbital along the axis of Vzz holds 0.71 electrons, and the two across it 0.65 each on average. These counts move charge from anions to cations, so they compare only between sites with like neighbours, and to about 0.03 electron. In our tests an imbalance of under 0.2 electron followed the gradient poorly.", "At Ca, Sn1 and Sn2, a coarser mesh of k-points may change the gradient by up to a quarter, or by 0.04 × 10²¹ V/m² where it is small."]}, "run_times": {"this_property": ["r²SCAN single point with electric field gradients (8 atoms, 2,048 k-points): 11 s on 16 vCPUs (AMD EPYC).", "r²SCAN single point with electric field gradients (8 atoms, 1,125 k-points): 20 s on 4 vCPUs (AMD EPYC).", "r²SCAN single point (8 atoms, 512 k-points): 18 s on 4 vCPUs (AMD EPYC).", "Together these used 5.5 vCPU-minutes."]}}